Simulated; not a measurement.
{"formula": "Ca5(BO3)3F", "space_group": "Cm", "property": "point defect", "of": {"defect": "N on O's site", "site": ["O", "4b", 0.4321, 0.2282, 0.2368]}, "method": {"name": "DD-RSH-CAM supercell at one k-point, with the atoms held where r²SCAN left them after a search in PBEsol, and corrected for its size", "program": "VASP 6.6.1, with our DFT code for the band gap and the permittivities, and pydefect 0.10.1 for the correction", "known_error": "Four deep acceptors' levels were 0.4 to 1.2 eV deeper than measured."}, "notes": ["VASP then ran DD-RSH-CAM on four of the defect's structures and on the perfect cell, with the atoms held. Those are the states that were stable in r²SCAN or might become so, and the hybrid hasn't tested any other charge. The valence-band top is the perfect cell's highest level, moved by r²SCAN's step from its k-point to the true top, and the gap of 8.4 eV is DD-RSH-CAM's by our DFT code. DD-RSH-CAM's share of exact exchange falls from 100% at short range to 36% at long range, which is the inverse of the crystal's electronic permittivity, and is half way between at 0.3 Å.", "Only the nearest neighbours are listed, so longer bonds may be left out.", "The remaining notes are on the crystal's structure and ground state.", "The gap in r²SCAN is typically 20 to 30% too narrow, by our tests."], "caution": "Some of these results are doubtful; see the notes after them.", "values": {"host_band_gap_eV": 8.36, "stable_charges": [2, 1, 0, -1], "transition_levels": [{"charges": "+2/+1", "above_valence_band_eV": 0.72, "below_conduction_band_eV": 7.64}, {"charges": "+1/0", "above_valence_band_eV": 2.34, "below_conduction_band_eV": 6.02}, {"charges": "0/-1", "above_valence_band_eV": 4.63, "below_conduction_band_eV": 3.73}]}, "structure": {"cell": {"a": 8.122, "b": 16.041, "c": 3.534, "beta": 100.77}, "sites": [["Ca", "2a", 0, 0, 0], ["Ca", "4b", 0.112, 0.3824, 0.2933], ["Ca", "4b", 0.235, 0.1783, 0.6357], ["B", "2a", 0.3542, 0, 0.6758], ["B", "4b", 0.4194, 0.304, 0.0495], ["O", "2a", 0.1822, 0, 0.5869], ["O", "4b", 0.0569, 0.1453, 0.06], ["O", "4b", 0.2639, 0.3272, 0.8476], ["O", "4b", 0.4321, 0.2282, 0.2368], ["O", "4b", 0.4413, 0.0742, 0.7212], ["F", "2a", 0.7952, 0, 0.3928]], "relaxed_in": "r²SCAN", "starting_structure": "a measured one from the Crystallography Open Database"}, "ground_state": {"method": "r²SCAN", "program": "our DFT code", "energy_above_hull_meV_per_atom": 4, "magnetic_order": "none"}, "notes_on_the_results": {"notes": ["Charges from +3 to −1 were calculated, in a supercell of 72 atoms whose images lie 9.7 Å apart. There, at one mean-value k-point, away from Γ, VASP relaxed 16 defect structures with PBEsol, and then, with r²SCAN, the best at each charge that the defect held. A relaxation stops, often at its first step in the second functional, once it is predicted to gain under 4 meV more in the first or 8 meV in the second, and that gain is counted. One that runs out of steps may have up to 50 meV left. The size correction (after Kumagai and Oba) uses a static permittivity of 7.2 to 14.9 by axis. Of three sites it is on the one that is lowest at a charge of −1, by 0.08 and 0.24 eV in PBEsol. Its other charges were started only there, and on another site its levels may differ. Of the five sites that O has, only three were calculated.", "As the Fermi level rises through the gap, the defect's charge goes from +2 to +1, then 0, then −1. (+2/+1) lies 0.72 eV above the valence-band top and 7.64 eV below the conduction-band bottom. (+1/0) lies 2.34 eV above the valence-band top and 6.02 eV below the conduction-band bottom. (0/−1) lies 4.63 eV above the valence-band top and 3.73 eV below the conduction-band bottom.", "Counting from the valence-band top, the study from r²SCAN's energies, in HSE06's gap of 6.0 eV, has (+1/0) at 0.81 eV; (0/−1) at 2.70 eV. That puts (+1/0) 5.23 eV and (0/−1) 3.35 eV below HSE06's conduction-band bottom.", "At a charge of −1, it has 1 B at 1.41 Å, where O had 1 B at 1.38 Å. At a charge of 0, with one unpaired electron and 79% of the atoms' spin on one N, it has 1 B at 1.42 Å, where O had 1 B at 1.38 Å. At a charge of +1, it has 1 B at 1.39 Å, where O had 1 B at 1.38 Å, and lies 0.5 Å off the site. At a charge of +2, with one unpaired electron and 79% of the atoms' spin on two O, it has 1 B at 1.39 Å, where O had 1 B at 1.38 Å, and lies 0.5 Å off the site.", "At a charge of +2, DD-RSH-CAM leaves a force of 2.7 eV/Å, net of any in the perfect cell, on an atom, so that state might gain up to some tenths of an eV by relaxing.", "In the study in r²SCAN, the last hole at a charge of +2 and +1 is bound hardly more deeply, if at all, than one that traps itself in the perfect crystal, which gains 1.04 eV with its self-interaction avoided. So it may belong or pass to the host, and those charges may not be stable. In our tests on nine oxides of Zn, Cd or main-group metals, DD-RSH-CAM's gap was always wider than the measured one, by 0.7 eV on average. So this gap may be too wide, and levels may lie nearer one edge or both than is given."]}, "run_times": {"this_property": ["Our DFT code, r²SCAN DFPT permittivity and Born charges with their ground state (18 atoms, 48 k-points, further k-points of its own for the field's response): 16 s on 16 vCPUs (AMD EPYC).", "Our DFT code, RPA@r²SCAN dielectric matrix at one q-point with its ground state (18 atoms, 3 k-points, 943 empty bands, 150 eV screening cutoff): 42 s on 16 vCPUs (AMD EPYC).", "Our DFT code, DD-RSH-CAM single point (18 atoms, 24 k-points): 28 s on 16 vCPUs (AMD EPYC).", "Our DFT code, DD-RSH-CAM's screened stand-in single point with band energies (18 atoms, 24 k-points, bands at 1 k-point): 34 s on 16 vCPUs (AMD EPYC).", "Our DFT code, r²SCAN single point (18 atoms, 48 k-points): 20 s on 4 vCPUs (Intel Xeon).", "Our DFT code, HSE06 single point with band energies (18 atoms, 24 k-points, bands at 1 k-point): 33 s on 16 vCPUs (AMD EPYC).", "Our DFT code, r²SCAN single point with band energies (18 atoms, 81 k-points, bands at 4 k-points): 35 s on 4 vCPUs (Intel Xeon).", "Our DFT code, r²SCAN DFPT Γ-point phonons, permittivity and Born charges with their ground state (18 atoms, 48 k-points, further k-points of its own for the field's response): 5 s on one H100 GPU.", "pydefect, finite-size charge corrections, 19 runs: 2 to 3 s each on 4 vCPUs, summing to 41 s.", "Its runs, timed or not, include those on the perfect crystal, and the semilocal search for the defect's structures."]}}